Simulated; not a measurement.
{"formula": "Rb2LiPaTe4", "space_group": "P2/m", "property": "orbital make-up of the electronic states", "method": {"name": "r²SCAN+rVV10, with Löwdin's projections of the states", "program": "our DFT code", "known_error": "In our tests on 61 crystals, our DFT code and VASP agreed within 0.05 eV on a centre and 1 point on a share nine times in ten, but another choice of orbitals often changes a share by 10 to 60% of itself, and typically moves a centre by 0.1 eV, or by 0.3 for an early metal's d and 0.7 for a metal's p."}, "notes": ["Our DFT code projects the states on free atoms' orbitals, made orthogonal by Löwdin's method, and our own script averages over energy, so counts and shares are approximate.", "A shell's centre is the mean energy of the middle 80% of its filled states, over all its element's atoms, and its marks are the means around their 10% and 90% points. Its count includes its share of the bonds, so a formally empty shell has one too.", "Energies are from the valence-band top, and states are counted down to −12 eV, or −17 for Rb 4p, Pa 6d, Te 5s and Te 5p. A shell may have gaps between its marks, so its centre is a mean and needn't be a level. Weight in a distant band can pull a mark far out, and the centre too.", "In reality the 5f states of Pa are much changed by spin–orbit coupling and by correlation, which are left out, so their figures are only a rough guide.", "The shares of the highest filled and the lowest empty state are means over any states that are degenerate with them. Those within 0.3 eV can differ, since a flatter band nearby can outweigh that state.", "The rest of the states lies in shells that aren't named, such as most elements' outer s, or in no orbital, as between the atoms. Most metals' empty p shells aren't projected on, so their neighbours' counts and shares take in part of that weight.", "The d shell of Pa is wide enough to take in part of the neighbours' states, so its weight in the filled states can be too high.", "These states are calculated without spin–orbit coupling, which would split Rb 4p and Te 5p.", "The remaining notes are on the crystal's structure and ground state.", "Few compounds of Pa have been made, so a missing competing phase is likelier than usual.", "Without spin–orbit coupling, a narrow gap in r²SCAN+rVV10 of a compound of Sb, Te, Hg or Tl can be too wide as well as too narrow.", "With spin–orbit coupling a gap in r²SCAN+rVV10 is usually too narrow, so it needn't be nearer the real one than the gap without."], "values": {"filled_shells": {"Rb 4p": {"electrons_per_atom": 6.0, "centre_eV": -11.13, "lower_mark_eV": -11.5, "upper_mark_eV": -10.5}, "Pa 6d": {"electrons_per_atom": 2.8, "centre_eV": null, "lower_mark_eV": null, "upper_mark_eV": -1.1}, "Pa 5f": {"electrons_per_atom": 1.7, "centre_eV": -0.86, "lower_mark_eV": -1.9, "upper_mark_eV": -0.3}, "Te 5s": {"electrons_per_atom": 1.7, "centre_eV": -9.84, "lower_mark_eV": -10.7, "upper_mark_eV": -9.0}, "Te 5p": {"electrons_per_atom": 4.6, "centre_eV": -1.45, "lower_mark_eV": -2.7, "upper_mark_eV": -0.3}}, "shares_within_0.3_eV_of_the_valence_band_top_percent": {"Te 5p": 86, "Pa 5f": 9, "Pa 6d": 2, "the rest": 2}, "shares_within_0.3_eV_of_the_conduction_band_bottom_percent": {"Pa 5f": 94, "Pa 6d": 2, "Te 5p": 2, "the rest": 1}, "shares_of_the_highest_filled_state_percent": {"Te 5p": 90, "Pa 5f": 4, "Pa 6d": 3, "the rest": 2}, "shares_of_the_lowest_empty_state_percent": {"Pa 5f": 97, "Te 5p": 1, "Te 5s": 1, "the rest": 1}}, "structure": {"cell": {"a": 7.607, "b": 4.568, "c": 8.72, "beta": 107.26}, "sites": [["Rb", "1a", 0, 0, 0], ["Rb", "1e", 0.5, 0.5, 0], ["Li", "1f", 0, 0.5, 0.5], ["Pa", "1g", 0.5, 0, 0.5], ["Te", "2m", 0.2459, 0, 0.6949], ["Te", "2n", 0.2715, 0.5, 0.3039]], "relaxed_in": "r²SCAN+rVV10", "starting_structure": "a calculated one from the Alexandria database"}, "ground_state": {"method": "r²SCAN+rVV10", "program": "our DFT code", "energy_above_hull_meV_per_atom": 40, "magnetic_order": "none"}, "notes_on_the_results": {"notes": ["Part of Pa 6d lies far down, among the s bands, which pull its lower mark down to −9.9 eV, and can pull its centre too, which comes out at −3.03 eV, so neither is given as a value.", "The highest energy at which Rb 4p holds most of the states is −10.75 eV, with no empty range between that and the next filled states."]}, "run_times": {"this_property": ["Our DFT code, r²SCAN+rVV10 single point with density of states (8 atoms, 112 k-points, 672-point k-mesh for the density of states): 43 s on 16 vCPUs (Intel Xeon)."]}}